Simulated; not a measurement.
{"formula": "La3Ge4", "space_group": "Immm", "property": "plasma frequency and Fermi velocity", "method": {"name": "r²SCAN", "program": "The DFT code and BoltzTraP2 26.3.1", "known_error": "In our tests on 28 metals, its plasma frequencies missed the measured ones by 13% in the median and were mostly too high, most of all in the magnets Fe and FeSn, at 1.7 and 2.6 times the measured."}, "notes": ["BoltzTraP2 interpolated the bands from 3916 irreducible k-points. The sums over the Fermi surface are at 300 K, without spin–orbit coupling. The plasma frequency is Drude's, unscreened. All electrons are taken to have one mean free path λ, which isn't calculated. Correlations that make electrons heavier are left out."], "caution": "The crystal's structure or ground state is in some doubt; see the notes after the results.", "values": {"plasma_frequency_eV": 2.86, "rms_fermi_velocity_1e5_m_per_s": 4.11, "resistivity_times_mean_free_path_1e-16_ohm_m2": 27.2, "lowest_plasma_frequency_eV": 2.21, "highest_plasma_frequency_eV": 3.75, "resistivity_times_mean_free_path_along_best_axis_1e-16_ohm_m2": 15.5, "resistivity_times_mean_free_path_along_worst_axis_1e-16_ohm_m2": 45.2}, "structure": {"cell": {"a": 4.137, "b": 4.624, "c": 18.79}, "sites": [["La", "2a", 0, 0, 0], ["La", "4j", 0.5, 0, 0.1801], ["Ge", "4i", 0, 0, 0.4335], ["Ge", "4j", 0.5, 0, 0.3488]], "relaxed_in": "r²SCAN", "starting_structure": "a calculated one from the Alexandria database"}, "ground_state": {"method": "r²SCAN", "program": "dft", "energy_above_hull_meV_per_atom": 41, "magnetic_order": "none"}, "notes_on_the_results": {"notes": ["The plasma frequency is 3.75 eV along a, 2.35 along c and 2.21 along b, with a root mean square of 2.86. On their own k-mesh, these sums have 0.48 states per eV and atom at the Fermi level.", "The resistivity times λ is 15.5 × 10⁻¹⁶ Ω m² along a, 42.4 along b and 45.2 along c, with a harmonic mean of 27.2.", "The remaining notes are on the crystal's structure and ground state.", "Another structure of this formula, one built by analogy with a form of Tb₃Ge₄, in space group Cmcm, lies 12 meV per atom below the crystal."]}, "run_times": {"this_property": ["r²SCAN single point with band energies (7 atoms, 320 k-points, bands at 82 k-points): 28 s on 4 vCPUs (Intel Xeon).", "r²SCAN single point with band energies, 9 runs (7 atoms, 320 k-points): from 13 s (bands at 507 k-points) to 85 s (bands at 1,449 k-points) on 16 vCPUs, summing to 5.2 min.", "BoltzTraP2, band interpolation and Boltzmann transport, 4 runs (7 atoms, 5 bands): from 3 s (82 irreducible k-points) to 9 s (1,449 irreducible k-points) on 4 vCPUs (Intel Xeon), summing to 18 s.", "BoltzTraP2, band interpolation and Boltzmann transport (7 atoms, 5 bands, 3,916 irreducible k-points): 54 s on 32 vCPUs (AMD EPYC).", "Together these used 1.9 vCPU-hours."]}}